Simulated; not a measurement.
{"formula": "Li4Ba3Bi4", "space_group": "Immm", "property": "plasma frequency and Fermi velocity", "method": {"name": "r²SCAN+rVV10", "program": "The DFT code and BoltzTraP2 26.3.1", "known_error": "In our tests on 28 metals, its plasma frequencies missed the measured ones by 13% in the median and were mostly too high, most of all in the magnets Fe and FeSn, at 1.7 and 2.6 times the measured."}, "notes": ["BoltzTraP2 interpolated the bands from 766 irreducible k-points. The sums over the Fermi surface are at 300 K, without spin–orbit coupling. The plasma frequency is Drude's, unscreened. All electrons are taken to have one mean free path λ, which isn't calculated. Correlations that make electrons heavier are left out."], "caution": "Some of these results are doubtful; see the notes after them.", "structure": {"cell": {"a": 5.087, "b": 7.79, "c": 16.713}, "sites": [["Li", "8l", 0, 0.3075, 0.3248], ["Ba", "2a", 0, 0, 0], ["Ba", "4j", 0.5, 0, 0.3688], ["Bi", "4h", 0, 0.1929, 0.5], ["Bi", "4i", 0, 0, 0.2137]], "relaxed_in": "r²SCAN+rVV10", "starting_structure": "a calculated one from the Materials Project"}, "values": {"plasma_frequency_eV": 1.34, "rms_fermi_velocity_1e5_m_per_s": 3.8, "resistivity_times_mean_free_path_1e-16_ohm_m2": 113, "lowest_plasma_frequency_eV": 0.56, "highest_plasma_frequency_eV": 1.92, "resistivity_times_mean_free_path_along_best_axis_1e-16_ohm_m2": 61.2, "resistivity_times_mean_free_path_along_worst_axis_1e-16_ohm_m2": 463}, "ground_state": {"method": "r²SCAN+rVV10", "program": "dft", "energy_above_hull_meV_per_atom": 0, "magnetic_order": "none"}, "notes_on_the_results": {"notes": ["The plasma frequency is 1.92 eV along b, 1.17 along a and 0.56 along c, with a root mean square of 1.34. On their own k-mesh, these sums have 0.14 states per eV and atom at the Fermi level.", "The resistivity times λ is 61.2 × 10⁻¹⁶ Ω m² along b, 123 along a and 463 along c, with a harmonic mean of 113.", "In this method it has few carriers, whose number rests on a slight overlap of the bands, so these figures are only rough."]}, "run_times": {"this_property": ["r²SCAN+rVV10 single point with band energies, 7 runs (11 atoms, 135 k-points): from 9 s (bands at 48 k-points) to 30 s (bands at 766 k-points) on 16 vCPUs (AMD EPYC), summing to 2.1 min.", "BoltzTraP2, band interpolation and Boltzmann transport, 4 runs (11 atoms, 4 bands): from 3 s (48 irreducible k-points) to 6 s (766 irreducible k-points) on 4 vCPUs (AMD EPYC), summing to 17 s.", "Together these used 35 vCPU-minutes."]}}